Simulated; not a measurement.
{"property": "XPS core-level shifts at a defect", "host": "bixbyite Y₂O₃", "formula": "Y2O3", "space_group": "Ia-3", "defect": "Zr on a site of Y next to an interstitial H", "symbol": "Zr_Y–H_i(0)", "charge": 0, "series": ["Core-level shifts of Zr in bixbyite Y₂O₃", "Core-level shifts of the host's atoms around a guest on a site of Y next to an interstitial H in bixbyite Y₂O₃"], "method": "Every value is calculated by DFT, and not measured, in the plane-wave PAW program VASP 6.6.1. The cell has 160 sites, on a lattice from r²SCAN in our DFT code, with one mean-value k-point, a cutoff of 410 eV and the PAW files H, O, Y_sv and Zr_sv. The start is the lowest state of this charge in an earlier search of many sites, shapes and spins, in r²SCAN and HSE06. Its relaxation is in the meta-GGA r²SCAN, as a closed shell. That state's bonds, charges and core levels are used to choose at most three atoms, within 5.5 Å of the defect. On that structure, r²SCAN, the screened hybrid HSE06 and the GGA PBEsol give each one's binding energy as the difference of two total energies (ΔSCF), without and with a whole core hole. Its electron leaves the cell, the valence electrons relax, and the atoms and the other core electrons are held. The hole has no spin, and there is no spin–orbit coupling. Such an energy holds a constant of the PAW file, so only its shift is given, from a reference in the same supercell. Our own code aligns each cell with the perfect one by its far atoms' core levels, and takes out the potential of a charged defect's images, as Kumagai and Oba's point charges (Phys. Rev. B 89, 195205) in the crystal's calculated static permittivity. Bader charges are from critic2, with the smooth valence density summed in the whole density's basins, so they can differ from all-electron ones. The warm-ups start from neutral atoms' density, which in a charged cell draws a harmless warning from VASP's mixer (BRMIX).", "definitions": "A positive shift is to a higher binding energy. It's that between two peaks of one sample, with one Fermi level, in the limit of few defects. A defect that moves the Fermi level also moves all the peaks together, which isn't counted. A charged defect's own potential is counted, with no screening by free carriers or by a nearby defect of the other sign. The initial-state part is from the Kohn–Sham core level in the ground state, and the screening part is the rest, which is negative where the electrons screen the hole better than at the reference. The final state is the one that an SCF with a closed shell reached, and there are no satellites, widths or intensities. Few atoms lie beside a dilute defect, so a shift doesn't show that its peak could be seen. A small v is a vacancy.", "lab_check": "This method missed its lab check, whose mark was a mean miss of 25%. On 36 shifts of a host's atom with one or two known bonds changed, r²SCAN's mean miss was 0.63 eV, or 56% of the measured shifts' mean size (59% in HSE06 and 52% in PBEsol). Of the 34 that were measured at 0.3 eV or more, it gave 33 the right sign and 1 almost no shift, but it gave the smaller shift of Si–H in silicon the wrong sign. All are lines of O, C, Si, Ge or As, so no metal's line was checked, and none was measured at a lone defect in a bulk crystal. They are of the same bond at a surface, at an interface or in a film, where its strain, screening and charge differ. Our shift was too large in 13 of the 14 where our defect was charged (mostly O–H), and too small in 15 of the 22 where it was neutral. On 6 shifts between two forms of a guest, mostly in heavily doped or implanted samples, r²SCAN's mean miss was 2.55 eV (89%), with every sign right. Most of that miss is from two shifts in SiO₂ between forms of opposite charge, which it made about 2.5 times too large.", "known_error": "In our tests in r²SCAN, a cell about twice as large moved 35 shifts at 16 charged defects by a mean 0.02 eV (1.5% of their mean size) and at most 0.08, and 12 shifts at 6 neutral ones by a mean 0.04 eV (6%) and at most 0.15, at a deep defect in silicon. A cutoff of 600 eV with harder PAW files for the light elements moved 20 shifts by a mean 0.01 eV (0.7%). Like atoms' core levels in the perfect cells differ by up to 0.04 eV, and mostly by under 0.01, so a shift of under 0.1 eV means little. Searching 61 defects again, with three times the random moves, found a lower state at 7 of their 183 stable charges (4%).", "notes": ["H has no core level."], "lines": [{"line": "Zr 3d", "atom": "Zr2", "which": "the defect's own Zr", "neighbours_in_r²SCAN": "6 O at 2.07 to 2.15 Å", "Bader_charge_in_r²SCAN_e": 2.63, "against": "the line of Zr_Y(+1) in the same crystal", "shift_eV": {"r²SCAN": -0.26, "HSE06": -0.25, "PBEsol": -0.26}, "agreement_between_methods": "The three methods agree on the sign. They span 0.01 eV, or 4% of their mean size.", "parts_in_r²SCAN_eV": {"initial_state": -0.28, "screening": 0.02}, "alignment_and_images_included_in_r²SCAN_eV": -0.22, "reference_sites_in_r²SCAN": [{"neighbours": "6 O at 2.11 to 2.21 Å", "Bader_charge_e": 2.61}]}, {"line": "O 1s", "atom": "O5", "which": "the O whose bonds the defect changes most, or one of several such, which is on or near a site of its own, 2.1 Å from the nearest part of the defect", "neighbours_in_r²SCAN": "1 Zr at 2.15 Å and 3 Y at 2.30 to 2.39 Å", "Bader_charge_in_r²SCAN_e": -1.44, "against": "the line of O in the perfect crystal", "shift_eV": {"r²SCAN": 0.31, "HSE06": 0.34, "PBEsol": 0.29}, "agreement_between_methods": "The three methods agree on the sign. They span 0.05 eV, or 16% of their mean size.", "parts_in_r²SCAN_eV": {"initial_state": 0.38, "screening": -0.07}, "alignment_and_images_included_in_r²SCAN_eV": 0.05, "reference_sites_in_r²SCAN": [{"neighbours": "4 Y at 2.25 to 2.33 Å", "Bader_charge_e": -1.47}]}, {"line": "Y 3d", "atom": "Y9", "which": "the Y whose bonds the defect changes most, or one of several such, which is on or near a site of its own, 2.3 Å from the nearest part of the defect", "neighbours_in_r²SCAN": "6 O at 2.23 to 2.43 Å and 1 H at 2.28 Å", "Bader_charge_in_r²SCAN_e": 2.19, "against": "the line of Y on the same kind of site in the perfect crystal", "shift_eV": {"r²SCAN": 0.05, "HSE06": 0.03, "PBEsol": 0.03}, "shift_from_the_mean_line_of_all_its_sites_eV": {"r²SCAN": 0.02, "HSE06": 0.01, "PBEsol": 0.01}, "agreement_between_methods": "The three methods agree that it's within 0.1 eV of zero. They span 0.02 eV.", "parts_in_r²SCAN_eV": {"initial_state": 0.12, "screening": -0.07}, "alignment_and_images_included_in_r²SCAN_eV": 0.05, "reference_sites_in_r²SCAN": [{"share": 0.25, "neighbours": "6 O at 2.28 Å", "Bader_charge_e": 2.21, "shift_from_the_mean_eV": 0.08}, {"is_this_atom's": true, "share": 0.75, "neighbours": "6 O at 2.25 to 2.33 Å", "Bader_charge_e": 2.2, "shift_from_the_mean_eV": -0.03}]}], "structure_in_r²SCAN": {"shape": "One H lies between the sites, with 4 Y at 2.28 to 2.36 Å and 6 O at 2.54 to 2.64 Å. One Zr lies on a 6-fold site of Y, with 6 O at 2.07 to 2.15 Å. Those two atoms are 4.34 Å apart. The site of Y that holds Zr is of kind 1 of 2, which has 6 O at 2.28 Å in the perfect crystal.", "largest_force_eV_per_Å": 0.03, "triplet_above_the_closed_shell_at_this_structure_and_k_point_eV": 4.55, "nearest_and_most_shifted_atoms": {"columns": "atom, x, y and z (Å from the defect's middle), Bader charge (e), and initial-state shift (eV; O 1s, Y 3d and Zr 3d) from its own site in the perfect crystal, or for one of the defect's own atoms from its reference", "rows": ["H1 -0.726 1.907 -0.731 -0.68 –", "Zr2 0.727 -1.907 0.731 +2.63 -0.28", "O3 -0.148 -0.597 -0.614 -1.42 +0.28", "O4 -0.587 -0.970 2.116 -1.44 +0.36", "O5 2.139 -0.585 1.659 -1.44 +0.38", "O6 -0.675 -3.250 -0.188 -1.44 +0.37", "O7 2.058 -2.843 -0.675 -1.44 +0.36", "O8 1.668 -3.317 2.058 -1.45 +0.37", "Y9 -1.857 0.469 0.628 +2.19 +0.12", "Y10 0.660 0.841 -2.214 +2.20 +0.03", "Y11 -2.209 3.320 -1.853 +2.20 -0.02", "Y12 0.616 3.301 0.620 +2.20 +0.06", "O13 -3.216 2.010 -0.259 -1.45 -0.18", "O14 -0.664 2.417 -3.216 -1.45 -0.22", "O15 1.871 1.908 -0.672 -1.45 -0.11", "O16 -0.797 1.979 1.876 -1.45 -0.03"]}, "references": {"Zr_Y(+1)": "One Zr lies on a 6-fold site of Y, with 6 O at 2.11 to 2.21 Å. The site of Y that holds Zr is of kind 2 of 2, which has 6 O at 2.25 to 2.33 Å in the perfect crystal."}, "primitive_cell_Å": ["5.3045 5.3045 5.3045", "5.3045 -5.3045 -5.3045", "-5.3045 5.3045 -5.3045"], "supercell_matrix": [[-1, 1, 0], [0, -1, 1], [1, 2, 1]], "nearest_image_Å": 15}, "run_times": ["r²SCAN relaxation in VASP, with core levels and a triplet's single point, 2 runs (160 to 161 atoms): 1,080 to 1,197 s each on 16 vCPUs (AMD EPYC).", "r²SCAN relaxation of the perfect cell in VASP, with core levels and Bader charges (160 atoms): 566 s on 16 vCPUs (AMD EPYC).", "r²SCAN single point in VASP, and its Bader charges in critic2, 3 runs (160 to 161 atoms): 595 to 779 s each on 16 vCPUs (AMD EPYC, Intel Xeon).", "r²SCAN single points without a core hole and with each, in VASP, from a semilocal warm-up, 4 runs (160 to 161 atoms): 897 to 3,636 s each on 16 vCPUs (AMD EPYC, Intel Xeon).", "HSE06 single point without a core hole, in VASP, from a semilocal warm-up, 3 runs (160 to 161 atoms): 2,955 to 3,844 s each on 16 vCPUs (AMD EPYC).", "HSE06 single point with a core hole, in VASP, from a semilocal warm-up, 7 runs (160 to 161 atoms): 2,647 to 4,153 s each on 16 vCPUs (AMD EPYC, Intel Xeon).", "PBEsol single points without a core hole and with each, in VASP, from a semilocal warm-up, 4 runs (160 to 161 atoms): 494 to 1,552 s each on 16 vCPUs (AMD EPYC).", "PBEsol single point without a core hole, in VASP, from a semilocal warm-up (160 atoms): 256 s on 16 vCPUs (AMD EPYC)."]}